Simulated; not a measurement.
{"formula": "Mg5Se4S", "space_group": "Immm", "property": "lattice thermal conductivity", "of": {"temperature_K": 600}, "method": {"name": "the phonons' Boltzmann equation with three-phonon, four-phonon and isotope scattering, and wave-like tunnelling between branches, on forces from r²SCAN", "program": "The DFT code, phono3py 4.13 and FourPhonon 1.3, with our own scripts for the force constants", "known_error": "In our tests near 300 K, some in PBEsol, crystals that were too anharmonic for this method or had imaginary modes came out at 0.3 to 4 times the measured value."}, "notes": ["Se and S are ordered here on sites with like surroundings, over which a real sample may mix them at random. The conductivity is the ordered model's. Scattering by disorder is left out, so the disordered alloy's may be several times lower, above all where it mixes unlike masses.", "An element's sites are numbered in the order in which the structure lists them.", "Wavevectors q are in the reciprocal axes of the conventional cell.", "The remaining notes are on the crystal's structure and ground state.", "The gap in r²SCAN is typically 20 to 30% too narrow, by our tests."], "caution": "Some of these results are doubtful; see the notes after them.", "structure": {"cell": {"a": 3.83, "b": 5.422, "c": 19.167}, "sites": [["Mg", "2a", 0, 0, 0], ["Mg", "4i", 0, 0, 0.2016], ["Mg", "4i", 0, 0, 0.4055], ["Se", "4j", 0.5, 0, 0.0991], ["Se", "4j", 0.5, 0, 0.302], ["S", "2d", 0.5, 0, 0.5]], "relaxed_in": "r²SCAN", "starting_structure": "a calculated one from the Alexandria database"}, "values": {"conductivity_W_per_m_K": null}, "ground_state": {"method": "r²SCAN", "program": "dft", "energy_above_hull_meV_per_atom": 17, "magnetic_order": "none"}, "notes_on_the_results": {"notes": ["The conductivity isn't settled, since at 600 K the calculated widths of its phonons are on average 8.8% of their frequencies, and we trust this perturbation theory only up to 8%. Without four-phonon scattering, whose calculated rates are unsure once they are so high, the mean width would be 4.6%. The fitted force constants give no imaginary phonon.", "The solution itself came to 2.80 W/(m K), as a mean over directions. That and the figures below may be far off, and count as no values. In our tests, crystals that were too anharmonic mostly came out at 0.4 to 0.9 times their measured conductivities, but CuI at 4 times. The force constants were fitted to the forces in 128 randomly displaced supercells, with Born charges found by perturbation theory with r²SCAN.", "By direction, the solution came to 3.10 W/(m K) along a, 2.68 along b and 2.62 along c.", "The heat capacity is 2.05 MJ/(m³ K). In displacements as large as classical thermal motion's, the cubic forces are 29% of the harmonic ones. The strongest bonds set that figure, which says little of a loosely held atom. Over all the modes, most of which carry little heat, the phonons' widths are on average 8.8% of their frequencies, and would be 4.6% without four-phonon scattering. Four-phonon collisions make 18% of the scattering of those that carry the heat.", "Half of the heat is carried by phonons below 45 cm⁻¹, and nine tenths below 125, in a spectrum that reaches 349. Half is carried by free paths of over 59 nm, in modes that hold 0.17% of the heat capacity. Half is carried by phonons that are faster than 3.3 km/s, and half by those that live longer than 13 ps. These medians follow whichever modes still carry the heat, so more scattering can raise them.", "By frequency, in steps of 25 cm⁻¹ from zero, the shares of the heat are 26, 32, 13, 12, 8, 3, 2, 0 and 0%, with 5% above 225. By branch, counted from the lowest at each wavevector, the first 6 carry 20, 44, 15, 3, 3 and 2%, and the other 24 together 13%.", "These are the 8 modes with the largest shares of the heat on this mesh of 990 wavevectors, each with its number of equivalent wavevectors, its frequency, speed and lifetime, and their joint share: branch 2 at q = (1/15, 0, 0), ×2, 21 cm⁻¹, 3.5 km/s, 190 ps, 7.8%; branch 2 at q = (0, 0, 1/3), ×2, 21 cm⁻¹, 3.6 km/s, 160 ps, 6.8%; branch 2 at q = (1/15, 0, 1/3), ×4, 29 cm⁻¹, 3.4 km/s, 94 ps, 5.9%; branch 1 at q = (0, 1/11, 0), ×2, 19 cm⁻¹, 3.4 km/s, 150 ps, 5.5%; branch 2 at q = (0, 1/11, 0), ×2, 20 cm⁻¹, 3.4 km/s, 140 ps, 5.2%; branch 1 at q = (1/15, 0, 1/3), ×4, 28 cm⁻¹, 3.3 km/s, 63 ps, 3.8%; branch 3 at q = (1/15, 1/11, 0), ×4, 47 cm⁻¹, 5.6 km/s, 13 ps, 2.3%; branch 3 at q = (0, 1/11, 1/3), ×4, 47 cm⁻¹, 5.7 km/s, 12 ps, 2.1%. The modes nearest Γ also stand for the longer waves that the mesh misses, so their shares, and those of the lowest frequencies, depend on the mesh. The four-phonon rates are sampled at random, so the lifetime and share of a mode that is scattered mostly that way can be far off.", "It would be 24% higher without four-phonon scattering, 1% higher with one isotope of each element, and the same by relaxation times. Tunnelling between modes gives 15% of it, or 0.43 W/(m K), which is left out of the shares of the heat above. Our own correction for the longest sound waves, which phono3py's mesh samples poorly, gives 16% of the conductivity. In grains of 100 nm, whose walls scatter every phonon, it is 1.77 W/(m K), or 63% as much. Of the heat in those grains, tunnelling aside, half is carried below 76 cm⁻¹ and nine tenths below 169, and the lowest three branches carry 64%. With the bulk crystal's tunnelling, the conductivity within such a grain is 1.96 W/(m K) along a, 1.74 along b and 1.61 along c. Tunnelling isn't calculated again for the mean values without four-phonon scattering, with one isotope of each element and in grains, but is held at 0.43 W/(m K).", "By the fitted force constants, the lowest optical mode at Γ is 96 cm⁻¹, moving the atoms mostly along a, with 86% of its kinetic energy on Se (74% on Se2 and 12% on Se1) and 14% on Mg; and the lowest mode of the waves that double the cell, at the zone-boundary point q = (0, 0, 1), is 54 cm⁻¹, moving the atoms mostly along a, with 81% of its kinetic energy on Se (63% on Se2 and 19% on Se1) and 19% on Mg (14% on Mg2).", "At 600 K its phonons are strongly damped. Heat then also shifts their frequencies, which is left out, and can change the value by a third or more.", "A separate calculation of its harmonic spectrum, by frozen waves, found no imaginary mode at its own wavevectors."]}, "run_times": {"this_property": ["Drawing of randomly displaced supercells: 1 s on 4 vCPUs (Intel Xeon).", "r²SCAN single point, 90 runs: from 8 s (40 atoms, 9 k-points) to 29 s (50 atoms, 2×2×2 k-mesh) on 16 vCPUs, summing to 21 min.", "r²SCAN single point, 42 runs: from 20 s to 44 s (both of those: 30 atoms, 12 k-points) on 4 vCPUs (AMD EPYC), summing to 21 min.", "r²SCAN DFPT permittivity and Born charges with their ground state (10 atoms, 80 k-points, further k-points of its own for the field's response): 18 s on 16 vCPUs (AMD EPYC).", "phono3py and FourPhonon, phonon Boltzmann transport with three-phonon scattering and randomly sampled four-phonon processes, after a fit of force constants to given forces (10 atoms, 990 three-phonon q-points): 3.4 min on 16 vCPUs (Intel Xeon).", "Together these used 8.0 vCPU-hours."]}}